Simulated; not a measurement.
{"film": "amorphous HfAl₂O₅", "guest": "Ta", "charge": "0", "method": "Plane-wave PAW DFT in our DFT code, at Γ, in fixed periodic cells with one added atom of the guest. Many starts were proposed by a learned potential, and r²SCAN found every structure here, with a cutoff of 330 eV, coarse grids and a held total spin. Energies are single points at those structures, with a free spin and the program's search for lower electronic states, in r²SCAN, r²SCAN+rVV10 and PBEsol at 570 eV, and in HSE06 and DD-PBE0 at 510 eV. (The cutoffs are smooth, and the program's warnings quote their upper ends, 10% higher.) Another method may prefer another site, spin or path than r²SCAN's. DD-PBE0 is PBE0 with 1/ε∞ of exact exchange, here 0.3. A full shell with a wide gap was tested for a magnetic state only in r²SCAN. There is no spin–orbit coupling, and no thermal or zero-point term. A cell's highest filled and lowest empty Kohn–Sham levels are given where they lie at the guest, shifted for its images, which can put them outside the gap.", "cells": "The film is modelled by 6 periodic cells, with no surface, which were chosen from 8 for a low energy and a wide gap. First the learned potential PET-MAD-S 1.6 quenched them from the melt at a median rate of about 70 K/ps, with springs to keep hot anions from pairing. r²SCAN, in an earlier build of our DFT code, then aged each by keeping whichever of over 100 local disturbances lowered it, and r²SCAN+rVV10 relaxed it to zero stress. This record uses 2 of them.", "check_against_measurements": "This film and charge haven't been checked. In the method's main check, which it missed, singly charged ions' barriers in SiO₂ and As₂Se₃ were about a quarter too low. Six looser comparisons were from 56% too low to 31% too high, and four disputed or doubtful measurements were missed by factors of 2 to 9.", "known_errors": "Cells' barriers scatter by a median 21% of their mean. A missed chain leaves a barrier too high, and a missed site too low. Searched twice as hard from another seed, 11 barriers under 2.8 eV moved by a mean of 7% (37% at worst). Higher ones are usually too high: 11 moved by a mean of 12% (39% at worst), mostly downwards. The RPA, at r²SCAN's structures, differed from 113 full shells' barriers by a mean of 4%, and VASP's r²SCAN from 14 barriers by 1%. In cells four times as large, 9 barriers at charge +1 moved by a mean of 1.4%, and 3 other saddles weren't found again. Real films have rarer and deeper traps, and other defects, than a few small cells do.", "film_alone": {"atoms_in_a_cell": {"Al": 28, "Hf": 14, "O": 70}, "density_g_per_cm3": 5.83, "r²SCAN_permittivity_at_Γ_as_a_median_of_three_cells": {"static": 13.56, "optical": 3.38}, "gap_at_Γ_eV": {"r²SCAN": 4.77, "r²SCAN+rVV10": 4.72, "PBEsol": 4.12, "HSE06": 5.89, "DD-PBE0": 7.15}}, "definitions": "A cell's barrier is the highest top on the lowest chain of hops found that takes the guest from its lowest site to a site at least 10 Å away, and counts from the lowest site. The search, in r²SCAN, pulled the guest from the low sites in many directions, ran elastic bands between some of them, converged the saddles that mattered, and relaxed to both sides of each. The other methods were run only at the first site and r²SCAN's one or two highest tops, so they can miss their own highest. It's that atom's own barrier, with no field and no other defect. The charge is the whole cell's, and the barrier has no correction for its images. The film's strain energy is that of its atoms as they stand, with the guest taken away, over the untouched film. Its lasting change compares the last site with the first, each emptied and relaxed. Two of the film's atoms count as bonded up to 0.33 Å over their covalent radii's sum, unless both are Si, Ge, B or P and they share two or more N, O or C neighbours. A bond is listed as broken or made only if their distance also changes by over 0.5 Å, and a metal's contacts with metals, Si or Ge aren't listed.", "this_charge's_mean_energy_over_the_stablest_at_mid-gap_eV": {"HSE06": 4.66}, "mean_barrier_eV": {"r²SCAN": 4.98, "r²SCAN+rVV10": 4.98, "PBEsol": 4.79, "HSE06": 4.87, "DD-PBE0": 4.85}, "methods_spread_percent_of_r²SCAN's": 4, "methods_agree_on_the_cells'_order": true, "rates": {"about": "log₁₀ of the rate a second of such a move, from each method's mean barrier, with an assumed prefactor of 10¹³ a second, no field, and the film and the charge unchanged. An error of 0.2 eV is 1.5 powers of ten at 400 °C.", "100 °C": {"r²SCAN": -54.3, "r²SCAN+rVV10": -54.3, "PBEsol": -51.7, "HSE06": -52.8, "DD-PBE0": -52.5, "r²SCAN's_slowest_and_fastest_cells": [-64.6, -44.0]}, "400 °C": {"r²SCAN": -24.3, "r²SCAN+rVV10": -24.3, "PBEsol": -22.9, "HSE06": -23.5, "DD-PBE0": -23.3, "r²SCAN's_slowest_and_fastest_cells": [-30.0, -18.6]}}, "by_cell": {"cell 1": {"search": "4 paths that a learned potential proposed, 183 pulls and 9 bands met 147 sites and 29 converged saddles, in 9,372 force calls, of which the last 4,957 gained little or nothing.", "barrier_eV": {"r²SCAN": 4.22, "r²SCAN+rVV10": 4.22, "PBEsol": 3.99, "HSE06": 4.06, "DD-PBE0": 4.04, "r²SCAN in VASP 6.6.1": 4.26}, "r²SCAN": {"lowest_site": {"film's_bonds_changed": {"broken": {"Hf–O": 1}, "made": {"Al–O": 1}}, "neighbours_Å": "O 2.06, O 2.10, O 2.18, O 2.19, Hf 2.74", "guest's_Bader_charge_e": 1.13, "cell's_moment_μB": 1.0, "guest's_Hirshfeld_moment_μB": 0.49, "highest_filled_level": {"over_the_film's_valence_edge_eV": 3.14, "share_on_the_guest": 0.4}, "lowest_empty_level": {"over_the_film's_valence_edge_eV": 4.15, "share_on_the_guest": 0.33}, "film's_strain_energy_eV": 6.03, "atoms_within_3.6_Å_of_the_guest_xyz": "O 1.59 1.04 -0.79; O -1.88 -0.78 0.51; O 0.54 -2.03 0.57; O -0.96 1.57 -1.20; Hf 1.03 0.85 2.39; Hf -2.10 0.66 2.02; O -0.10 -1.67 -2.50; Al 0.75 2.07 -2.12; Hf 1.53 -2.36 -1.38; Al -0.91 -3.04 0.91; O 3.03 -1.43 -0.32; Al -2.72 1.33 -1.51; O -3.05 1.67 0.45; O -0.67 1.68 3.04; Al -3.09 -1.64 -0.55; O 0.69 0.87 -3.39"}, "highest_top": {"distance_from_the_lowest_site_Å": 6.9, "film's_bonds_changed_since_then": {"broken": {"Al–O": 3, "Hf–O": 1}, "made": {"Al–O": 2, "Hf–O": 2}}, "neighbours_Å": "O 2.05, O 2.13, O 2.26, O 2.37, O 2.39, Al 2.53, Al 2.62, O 2.65, Hf 2.81", "guest's_Bader_charge_e": 0.64, "cell's_moment_μB": 1.0, "guest's_Hirshfeld_moment_μB": 0.69, "highest_filled_level": {"over_the_film's_valence_edge_eV": 3.6, "share_on_the_guest": 0.58}, "film's_strain_energy_eV": 8.74, "atoms_within_3.6_Å_of_the_guest_xyz": "O -0.38 0.83 1.83; O 1.80 1.00 0.55; O -0.52 -2.06 -0.77; O 1.11 -0.15 -2.09; O 1.04 -1.47 1.58; Al -0.40 2.45 -0.49; Al 1.06 -2.39 0.09; O -2.54 -0.16 0.72; Al 1.31 0.57 2.23; Hf -0.75 -0.60 -2.64; Al -2.77 0.62 -0.87; Al -2.09 0.80 2.19; O -1.99 2.19 -1.33; O 2.47 -2.08 -0.90"}, "hops": [{"top_eV": 1.74, "neighbours_at_the_top_Å": "O 2.12, O 2.19, O 2.27, O 2.27, O 2.33, Hf 2.65", "next_site_eV": 1.24, "neighbours_there_Å": "O 2.05, O 2.16, O 2.25, O 2.57, O 2.64", "guest_moves_Å": 2.5, "film's_largest_move_Å": 1.4, "lesser_sites_passed": 4}, {"top_eV": 4.0, "neighbours_at_the_top_Å": "O 1.97, O 2.13, O 2.21, Al 2.62, O 2.75, O 2.79", "next_site_eV": 3.32, "neighbours_there_Å": "O 2.05, O 2.16, O 2.19, O 2.36, O 2.45, O 2.48", "guest_moves_Å": 3.2, "film's_largest_move_Å": 1.0, "lesser_sites_passed": 3}, {"top_eV": 3.51, "neighbours_at_the_top_Å": "O 2.06, O 2.19, O 2.21, O 2.33, O 2.35, O 2.46", "next_site_eV": 2.07, "neighbours_there_Å": "O 2.19, O 2.19, O 2.23, O 2.25, O 2.27, O 2.27", "guest_moves_Å": 0.5, "film's_largest_move_Å": 1.1, "lesser_sites_passed": 1}, {"top_eV": 2.25, "top_is": "the highest point of a pull or a band, as no saddle converged", "neighbours_at_the_top_Å": "O 2.11, O 2.11, O 2.12, O 2.19, O 2.48, O 2.50", "next_site_eV": 1.7, "neighbours_there_Å": "O 2.09, O 2.13, O 2.20, O 2.26, O 2.27, O 2.35", "guest_moves_Å": 0.3, "film's_largest_move_Å": 1.7}, {"top_eV": 4.22, "neighbours_at_the_top_Å": "O 2.05, O 2.13, O 2.26, O 2.37, O 2.39, Al 2.53, Al 2.62, O 2.65, Hf 2.81", "next_site_eV": 1.95, "neighbours_there_Å": "O 1.98, O 1.99, O 2.10, O 2.43", "guest_moves_Å": 3.8, "film's_largest_move_Å": 1.6, "lesser_sites_passed": 4}, {"top_eV": 3.02, "neighbours_at_the_top_Å": "O 2.08, O 2.15, O 2.16, O 2.28, O 2.67", "next_site_eV": 2.45, "neighbours_there_Å": "O 1.99, O 2.12, O 2.18, O 2.19, Hf 2.57, O 2.75", "guest_moves_Å": 2.6, "film's_largest_move_Å": 1.0, "lesser_sites_passed": 4}], "film's_bonds_changed_at_the_end": {"broken": {"Al–O": 1}, "made": {"Al–O": 1, "Hf–O": 3}}, "lasting_change_in_the_film_eV": 0.0}}, "cell 2": {"search": "7 paths that a learned potential proposed, 286 pulls and 17 bands met 259 sites and 35 converged saddles, in 18,349 force calls, of which the last 2,125 gained little or nothing.", "barrier_eV": {"r²SCAN": 5.75, "r²SCAN+rVV10": 5.75, "PBEsol": 5.6, "HSE06": 5.68, "DD-PBE0": 5.65}, "r²SCAN": {"lowest_site": {"film's_bonds_changed": {"broken": {"Al–O": 9, "Hf–O": 8}, "made": {"Al–O": 13, "Hf–O": 5}}, "neighbours_Å": "O 2.00, O 2.11, O 2.15, O 2.15, Hf 2.70", "guest's_Bader_charge_e": 1.15, "cell's_moment_μB": 1.0, "guest's_Hirshfeld_moment_μB": 0.58, "highest_filled_level": {"over_the_film's_valence_edge_eV": 3.29, "share_on_the_guest": 0.33}, "lowest_empty_level": {"over_the_film's_valence_edge_eV": 4.49, "share_on_the_guest": 0.33}, "film's_strain_energy_eV": 4.16, "atoms_within_3.6_Å_of_the_guest_xyz": "O 0.02 -1.79 0.90; O -1.07 0.79 1.64; O -0.36 2.08 -0.38; O 0.24 -1.23 -1.75; Hf 2.44 0.32 1.11; Hf 1.67 -2.37 -0.40; O 1.17 -0.24 2.71; Al 1.25 2.84 -0.21; Hf -2.33 2.02 0.46; O -3.25 0.02 0.33; O 1.91 2.46 1.34; Al -0.68 2.70 -2.09; Al -1.03 -2.60 -2.25"}, "highest_top": {"distance_from_the_lowest_site_Å": 8.0, "film's_bonds_changed_since_then": {"broken": {"Al–O": 8, "Hf–O": 6}, "made": {"Al–O": 3, "Hf–O": 6}}, "neighbours_Å": "O 1.95, O 1.99, O 2.05, O 2.19, Hf 2.60, O 2.70, O 2.84", "guest's_Bader_charge_e": 1.85, "cell's_moment_μB": 1.0, "guest's_Hirshfeld_moment_μB": 0.76, "highest_filled_level": {"over_the_film's_valence_edge_eV": 3.09, "share_on_the_guest": 0.35}, "lowest_empty_level": {"over_the_film's_valence_edge_eV": 4.29, "share_on_the_guest": 0.46}, "film's_strain_energy_eV": 10.46, "atoms_within_3.6_Å_of_the_guest_xyz": "O 0.41 1.54 -1.12; O 1.46 -0.94 0.98; O -1.91 0.76 0.02; O -1.19 -1.24 1.36; Hf 2.20 1.37 0.21; O -1.76 -1.71 -1.13; O -0.27 2.40 1.49; Al -0.80 -2.76 0.55; Al -2.51 -0.15 -1.49; Al -2.58 -0.10 1.56; O 2.91 0.01 -1.04; O 0.74 -3.06 -0.41; Al -1.82 2.53 0.70; Hf 2.71 -1.96 -0.42; O -1.75 0.75 -2.79; Al 1.53 -2.05 2.51"}, "hops": [{"top_eV": 5.21, "top_is": "the highest point of a pull or a band, as no saddle converged", "neighbours_at_the_top_Å": "O 1.92, O 2.01, O 2.41, Hf 2.64, O 2.65, O 2.68, Hf 2.74", "next_site_eV": 0.77, "neighbours_there_Å": "O 2.06, O 2.15, O 2.28, O 2.39, O 2.41, Hf 2.76", "guest_moves_Å": 0.3, "film's_largest_move_Å": 1.4, "lesser_sites_passed": 3}, {"top_eV": 4.32, "top_is": "the highest point of a pull or a band, as no saddle converged", "neighbours_at_the_top_Å": "O 2.05, O 2.06, O 2.18, O 2.19, O 2.54, O 2.56, O 2.67, Hf 2.68", "next_site_eV": 2.45, "neighbours_there_Å": "O 1.92, O 2.10, O 2.10, O 2.11, O 2.56, Hf 2.72", "guest_moves_Å": 4.1, "film's_largest_move_Å": 1.1, "lesser_sites_passed": 1}, {"top_eV": 4.6, "top_is": "the highest point of a pull or a band, as no saddle converged", "neighbours_at_the_top_Å": "O 2.12, O 2.15, O 2.15, O 2.17, O 2.20, O 2.43, O 2.57, Hf 2.59, O 2.86", "next_site_eV": 3.42, "neighbours_there_Å": "O 2.09, O 2.13, O 2.17, O 2.17, O 2.18, O 2.23, O 2.31, Hf 2.67", "guest_moves_Å": 2.8, "film's_largest_move_Å": 0.8, "lesser_sites_passed": 3}, {"top_eV": 5.75, "neighbours_at_the_top_Å": "O 1.95, O 1.99, O 2.05, O 2.19, Hf 2.60, O 2.70, O 2.84", "next_site_eV": 4.19, "neighbours_there_Å": "O 2.00, O 2.02, O 2.15, O 2.17, O 2.31, O 2.49, Al 2.64", "guest_moves_Å": 3.0, "film's_largest_move_Å": 1.4, "lesser_sites_passed": 4}, {"top_eV": 4.68, "top_is": "the highest point of a pull or a band, as no saddle converged", "neighbours_at_the_top_Å": "O 1.97, O 2.04, O 2.15, O 2.32, O 2.36, O 2.77, Al 2.78, O 2.92", "next_site_eV": 3.65, "neighbours_there_Å": "O 1.96, O 2.01, O 2.08, O 2.20, O 2.50", "guest_moves_Å": 0.9, "film's_largest_move_Å": 0.6}, {"top_eV": 4.17, "top_is": "the highest point of a pull or a band, as no saddle converged", "neighbours_at_the_top_Å": "O 1.99, O 2.02, O 2.18, O 2.38, O 2.50", "next_site_eV": 3.21, "neighbours_there_Å": "O 1.92, O 1.99, O 2.03, O 2.23, O 2.80", "guest_moves_Å": 0.9, "film's_largest_move_Å": 0.8}], "film's_bonds_changed_at_the_end": {"broken": {"Al–O": 6, "Hf–O": 4}, "made": {"Al–O": 2, "Hf–O": 4}}, "lasting_change_in_the_film_eV": 0.4}}}, "doubts": ["Some of these results are doubtful; see the notes after them."], "notes_on_the_results": {"doubts": ["In cell 1 the guest leaves the film damaged, so a lower way probably exists, which may be a collective one.", "At the highest top in cell 2, in r²SCAN, r²SCAN+rVV10, PBEsol and HSE06, an electron lies in the film, away from the guest."]}, "run_times": ["further relaxations at one charge, in r²SCAN at the searches' cutoff, in our DFT code, 2 runs (113 atoms): 156 to 182 s each on one H100.", "a stretch of the search for hops, in r²SCAN at the searches' cutoff, in our DFT code, 4 runs (113 atoms): 1,041 to 3,588 s each on one H100.", "searches for saddles and their ends with a learned potential, and not DFT, 4 runs (113 atoms): 333 to 685 s each on one shared H100.", "saddles from proposed paths, in r²SCAN at the searches' cutoff, in our DFT code, 2 runs (113 atoms): 278 to 560 s each on one H100.", "single points in r²SCAN, with the search for lower states, in our DFT code, 8 runs (112 to 113 atoms): 67 to 1,000 s each on 8 vCPUs (AMD EPYC 9755).", "single points in r²SCAN, then r²SCAN+rVV10, then PBEsol, with the search for lower states, in our DFT code, 4 runs (113 atoms): 237 to 460 s each on 8 vCPUs (AMD EPYC 9755).", "single points in HSE06, then DD-PBE0, with the search for lower states, in our DFT code, 4 runs (113 atoms): 35 to 45 s each on one H100.", "relaxations of the film with the guest taken out, in r²SCAN at the searches' cutoff, in our DFT code, 2 runs (112 atoms): 362 to 593 s each on 4 vCPUs (AMD EPYC 9755).", "bands that could complete a lower chain, in r²SCAN at the searches' cutoff, in our DFT code (113 atoms): 163 s on one H100."]}